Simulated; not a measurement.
{"property": "adsorption energy", "adsorbate": "N", "adsorbate_name": "nitrogen atom", "adsorbate_formula": "N", "surface": "bare Au(111)", "series": ["Adsorption of single atoms on bare Au(111), changing the element", "Adsorption of NHx on bare Au(111), changing the number of H", "Adsorption of N on the close-packed faces of bare metals, changing the metal"], "definition": "The energy of the slab with one adsorbate, less those of the relaxed clean slab and the free adsorbate, so that a negative one means binding. It has no zero-point, thermal or spin–orbit term.", "method": "Plane-wave PAW DFT, with a dipole correction and Gaussian smearing of 0.2 eV, extrapolated to none. r²SCAN+rVV10 relaxed the slabs at a cutoff of 570 eV with a shifted 2×2 mesh, and their energies are single points with a shifted 4×4 mesh. rev-vdW-DF2, vdW-DF2 and RPBE each relaxed the lowest structure and its references again, with no search of its own (so a looser form may be lower in it) and with the slab scaled to its own lattice, at 510 eV (570 for vdW-DF2). The free adsorbate is in a box, at Γ with 0.01 eV of smearing. The DFT code's cutoffs are the middle of a smooth edge, and its single points have its search for lower electronic states. The slab's runs have no spin, and that with the adsorbate was tested for a magnetic state.", "slab": "The slab was cut from the bulk crystal, with 4 atomic layers. The lowest 2 are held at the bulk's places. Its cell has 64 Au, and one adsorbate on one side, which is 0.86 per nm².", "search": "The learned potential PET-MAD with D3 and another learned potential proposed poses from 128 starts and 8 further moves. DFT took a few steps in 3 trials, and went on to relax 2. The search didn't look for reactions with the surface or for sites beneath it, which may lie lower. Starts were put in contact, so a barrier may lie between the gas and a structure here.", "known_errors": "Against 21 measured energies of atoms, CH₃, CO and NO on late transition metals, most at a higher coverage than ours, r²SCAN+rVV10 failed our check. It missed them by 0.55 eV on average (23% of their mean), always binding too strongly, and changes between like cases by 0.14 eV (38%). The other methods' errors in the energies were 20% in rev-vdW-DF2, 8% in vdW-DF2 and 8% in RPBE. For CO and NO alone r²SCAN+rVV10's error was 51%, and it put CO on another site on 4 of 5 metals where it is measured on top. Against the RPA on its own structures, on Cu, Ru, Mo and TiN, r²SCAN+rVV10 bound molecules more strongly by 0.42 eV on average (44%, in 38 cases), and atoms and radicals by 0.45 eV (12%, in 17). rev-vdW-DF2 did so by 21% and 13%. In 70 random cases, two searches that were at least as thorough as this one differed by over 0.05 eV in five (by up to 1.2 eV, or about 50%), and in a sixth only one of them found a minimum with the molecule whole. So a lower structure is missed in a few per cent or more. In 25 cases, 1.3 to 2 times the area moved the energy by 0.02 eV on average (1%), and 0.19 at most. On ten metallic faces two more held layers moved CO's and O's energies by 0.06 eV on average (2%), and by 0.13 at most.", "notes": ["The slab lacks the real face's herringbone reconstruction."], "adsorption_energy_eV": {"r²SCAN+rVV10": -2.36, "rev-vdW-DF2": -2.78, "vdW-DF2": -2.47, "RPBE": -2.34}, "agreement": "The 4 functionals agree on the sign. They span 0.44 eV, or 19% of r²SCAN+rVV10's value.", "the_same_from_half_of_N2_eV": {"r²SCAN+rVV10": 2.44, "rev-vdW-DF2": 2.38, "vdW-DF2": 2.65, "RPBE": 2.73}, "in_r²SCAN+rVV10": {"geometry": {"about": "A bond here is a distance within 0.4 Å of the sum of two covalent radii, or 0.3 Å with H.", "binding": "It is bonded to 3 Au of the surface, in a hollow with no atom of the next layer beneath it.", "bonds_to_the_surface": {"adsorbate N to surface Au": {"ang": [2.04, 2.05, 2.05], "bond_index_ICOBI": [0.52, 0.51, 0.51]}}, "height_of_its_lowest_N_over_the_outermost_Au_ang": 1.03, "largest_move_in_the_slab_but_for_H_ang": {"Au": 0.17}, "shortest_distance_to_its_periodic_images_ang": 11.6}, "parts_of_the_energy_eV": {"straining_the_slab": 0.23, "joining_the_two_in_those_shapes": -2.59}, "rVV10's_term_within_the_whole_eV": -0.15, "bader_charges_e": {"net_on_the_adsorbate's_atoms": -0.68, "at_its_closest_bonds_before_and_after": {"surface Au": [-0.03, 0.17]}}, "work_function_clean_and_covered_eV": [5.26, 5.41], "d_band_centre_of_the_clean_site_from_the_fermi_level_eV": {"Au": -3.66}, "moments_muB": {"free_adsorbate": 3.0, "clean_slab": 0.0, "slab_with_the_adsorbate": 0.0, "of_which_on_the_adsorbate_by_hirshfeld": 0.0}, "vibrations": {"about": "Harmonic and unscaled. The slab is fixed. Modes against the surface are rough, and those under 100 cm⁻¹ aren't listed.", "adsorbed_per_cm": [438, 436, 399], "change_of_zero_point_energy_on_adsorption_eV": 0.08}, "other_relaxed_structures": [{"binding": "It is bonded to 3 Au of the surface, in a hollow with an atom of the next layer beneath it.", "closest_bonds": ["adsorbate N to surface Au, 2.04 Å", "adsorbate N to surface Au, 2.04 Å"], "energy_from_the_same_zero_eV": -2.1}], "structure": {"about": "In Å, from the slab's nearest atom, with z along the outward normal.", "cell_ang": [[11.597, 0.0, 0.0], [-5.799, 10.044, 0.0], [0.0, 0.0, 24.0]], "adsorbate": ["N 1.57 -0.90 0.94"], "nearest_atoms_of_the_slab": ["Au 0.00 0.00 0.00", "Au 3.13 0.02 -0.01", "Au 1.55 -2.72 -0.01", "Au 4.51 -2.60 -0.15", "Au 1.57 2.52 -0.13", "Au -1.40 -2.61 -0.13", "Au 1.59 0.74 -2.45", "Au 0.15 -1.75 -2.45", "Au 3.02 -1.75 -2.46", "Au 3.02 -5.13 -0.11"]}}, "as_the_other_functionals_relaxed_it": {"rev-vdW-DF2": {"lattice_longer_by_percent": 0.8, "bond_from_its_N_to_Au_ang": 2.05}, "vdW-DF2": {"lattice_longer_by_percent": 6.2, "bond_from_its_N_to_Au_ang": 2.11}, "RPBE": {"lattice_longer_by_percent": 2.4, "bond_from_its_N_to_Au_ang": 2.06}}, "orbital_levels_from_the_vacuum_eV": {"about": "An empty level within 1.2 eV of the vacuum is left out.", "r²SCAN+rVV10": {"free_adsorbate": {"highest_filled": -8.85, "lowest_empty": -3.11}}}, "runs_below": "They are those on the slab with its adsorbate, and any that ran out of memory. The references' had like inputs, and are left out with their warnings. The first steps were stopped after six on purpose, which the DFT code can call a failure.", "run_times": ["relaxations with a learned potential, and not DFT (65 atoms): 5 s on one shared H100.", "search for poses with the learned potential PET-MAD-S 1.6.0 and D3 (65 atoms): 296 s on 16 vCPUs (AMD EPYC).", "r²SCAN+rVV10 first steps from several poses in the DFT code (65 atoms): 1,166 s on 8 vCPUs (Intel Xeon).", "r²SCAN+rVV10 forces at displaced structures, for vibrations, in the DFT code (65 atoms): 776 s on 8 vCPUs (AMD EPYC).", "r²SCAN+rVV10 single point (65 atoms): 2,798 s on 32 vCPUs (Intel Xeon).", "r²SCAN+rVV10 single point (65 atoms): 325 s on 16 vCPUs (Intel Xeon).", "rev-vdW-DF2 relaxation (65 atoms): 77 s on 8 vCPUs (Intel Xeon).", "rev-vdW-DF2 single point (65 atoms): 76 s on 16 vCPUs (Intel Xeon).", "vdW-DF2 relaxation (65 atoms): 179 s on 8 vCPUs (AMD EPYC).", "vdW-DF2 single point (65 atoms): 117 s on 16 vCPUs (Intel Xeon).", "RPBE relaxation (65 atoms): 76 s on 8 vCPUs (AMD EPYC).", "RPBE single point (65 atoms): 148 s on 16 vCPUs (Intel Xeon)."]}